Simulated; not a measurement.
{"formula": "Ca2ScHfBi4", "space_group": "P2/m", "property": "orbital make-up of the electronic states", "method": {"name": "r²SCAN+rVV10, with Löwdin's projections of the states", "program": "our DFT code", "known_error": "In our tests on 61 crystals, our DFT code and VASP agreed within 0.05 eV on a centre and 1 point on a share nine times in ten, but another choice of orbitals often changes a share by 10 to 60% of itself, and typically moves a centre by 0.1 eV, or by 0.3 for an early metal's d and 0.7 for a metal's p."}, "notes": ["Our DFT code projects the states on free atoms' orbitals, made orthogonal by Löwdin's method, and our own script averages over energy, so counts and shares are approximate.", "A shell's centre is the mean energy of the middle 80% of its filled states, over all its element's atoms, and its marks are the means around their 10% and 90% points. Its count includes its share of the bonds, so a formally empty shell has one too.", "Energies are from the Fermi level, and states are counted down to −17 eV. A shell may have gaps between its marks, so its centre is a mean and needn't be a level. Weight in a distant band can pull a mark far out, and the centre too.", "Densities of states are of both spins, and are converged to about 5%, except beside narrow peaks and in dips. Those at the Fermi level are averaged over about 0.1 eV, so beside a steep edge they take in its tail.", "The rest of the states lies in shells that aren't named, such as most elements' outer s, or in no orbital, as between the atoms. Most metals' empty p shells aren't projected on, so their neighbours' counts and shares take in part of that weight.", "The empty d shell of Ca is projected on for the shares, and not for the counts.", "The d shells of Ca and Sc are wide enough to take in part of the neighbours' states, so their weight in the filled states and at the Fermi level can be too high.", "These states are calculated without spin–orbit coupling, which would split Bi 6p and Hf 5d."], "values": {"filled_shells": {"Sc 3d": {"electrons_per_atom": 1.7, "centre_eV": -1.45, "lower_mark_eV": null, "upper_mark_eV": -0.6}, "Hf 5d": {"electrons_per_atom": 2.7, "centre_eV": null, "lower_mark_eV": null, "upper_mark_eV": -0.8}, "Bi 6s": {"electrons_per_atom": 1.7, "centre_eV": -10.42, "lower_mark_eV": -11.0, "upper_mark_eV": -9.1}, "Bi 6p": {"electrons_per_atom": 4.2, "centre_eV": -1.85, "lower_mark_eV": -3.4, "upper_mark_eV": -0.6}}, "states_at_the_fermi_level_per_eV_per_atom": 0.25, "mean_states_per_eV_per_atom_in_ranges_from_the_fermi_level": {"−1.5 to 0 eV": 0.84, "−0.3 to 0 eV": 0.33, "0 to 0.3 eV": 0.21, "0 to 1.5 eV": 0.26}, "shares_at_the_fermi_level_percent": {"Bi 6p": 64, "Ca 3d": 13, "Hf 5d": 10, "Sc 3d": 9, "Bi 6s": 1, "the rest": 3}, "states_at_the_fermi_level_per_eV_per_atom_of_its_element": {"Ca 3d": 0.13, "Sc 3d": 0.19, "Hf 5d": 0.2, "Bi 6s": 0.003, "Bi 6p": 0.32}}, "structure": {"cell": {"a": 7.441, "b": 4.295, "c": 7.818, "beta": 108.43}, "sites": [["Ca", "1a", 0, 0, 0], ["Ca", "1e", 0.5, 0.5, 0], ["Sc", "1f", 0, 0.5, 0.5], ["Hf", "1g", 0.5, 0, 0.5], ["Bi", "2m", 0.2444, 0, 0.7263], ["Bi", "2n", 0.2601, 0.5, 0.2742]], "relaxed_in": "r²SCAN+rVV10", "starting_structure": "a calculated one from the Alexandria database"}, "ground_state": {"method": "r²SCAN+rVV10", "program": "our DFT code", "energy_above_hull_meV_per_atom": 10, "magnetic_order": "none"}, "notes_on_the_results": {"notes": ["Part of Hf 5d lies far down, among the s bands, which pull its lower mark down to −7.2 eV, and can pull its centre too, which comes out at −2.05 eV, so neither is given as a value.", "Part of Sc 3d lies far down, among the s bands, which pull its lower mark down to −5.8 eV, so that isn't given as a value.", "Within 1.5 eV of the Fermi level the density of states, per eV and atom and averaged over about 0.1 eV, is highest (1.33) at −1.45 eV. It stays above half of that from −2.03 to −0.53 eV, which reaches beyond those 1.5 eV. Within 1.5 eV of the Fermi level it is lowest (0.13) at +0.65 eV."]}, "run_times": {"this_property": ["Our DFT code, r²SCAN+rVV10 single point with density of states, 2 runs (8 atoms, 200 k-points, 1,350-point k-mesh for the density of states): 44 to 48 s each on 16 vCPUs (AMD EPYC).", "Of these, the runs added for the analysis of the shells (methods run: r²SCAN+rVV10) used 12 vCPU-minutes.", "Of these, the runs added for the analysis of the Fermi level (methods run: r²SCAN+rVV10) used 13 vCPU-minutes.", "A calculation may also rest on runs that weren't added for it."]}}